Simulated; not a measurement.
{"formula": "Au2SbS2", "space_group": "C2/m", "property": "Bader charges", "method": {"name": "r²SCAN+rVV10, with Bader's analysis of the density", "program": "our DFT code", "known_error": "In our tests on over 100 crystals, our DFT code's and VASP's mean charges of an element differed by 0.01 e in the median, and by about 0.3 e at most, in perchlorates, where our DFT code's match a calculation with all the electrons."}, "notes": ["A Bader charge is not an oxidation state: in a salt it's usually smaller, and in an alloy it also counts how the atoms share the space.", "Our own script averages the atoms' charges, and gives any maximum of the density on a bond between two like atoms of a non-metal or metalloid to those atoms.", "The values leave out spin–orbit coupling.", "The remaining notes are on the crystal's structure and ground state.", "Without spin–orbit coupling, a narrow gap in r²SCAN+rVV10 of a compound of Sb, Te, Hg or Tl can be too wide as well as too narrow."], "structure": {"cell": {"a": 6.506, "b": 14.528, "c": 5.139, "beta": 94.18}, "sites": [["Au", "4e", 0.25, 0.25, 0], ["Au", "4h", 0, 0.1323, 0.5], ["Sb", "4i", 0.2101, 0, 0.9407], ["S", "8j", 0.2046, 0.3746, 0.7256]], "relaxed_in": "r²SCAN+rVV10", "starting_structure": "a calculated one, made by putting other elements into a structure from the Materials Project or the Crystallography Open Database and relaxing it with the learned potential PET-OMat"}, "values": {"mean_charges_e": {"Au": 0.1, "Sb": 0.81, "S": -0.5}, "mean_basin_volumes_Å3": {"Au": 24.6, "Sb": 25.3, "S": 23.3}}, "ground_state": {"method": "r²SCAN+rVV10", "program": "our DFT code", "energy_above_hull_meV_per_atom": 34, "magnetic_order": "none"}, "run_times": {"this_property": ["Our DFT code, r²SCAN+rVV10 single point with Bader charges (10 atoms, 162 k-points): 14 s on 16 vCPUs (AMD EPYC)."]}}